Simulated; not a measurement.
{"material": "amorphous Mo₇₂Ni₂₈", "nominal_atomic_percent": {"Mo": 72.0, "Ni": 28.0}, "how_its_cells_were_made": "The learned potential PET-MAD-S 1.6 cooled 6 melts of about 100 atoms (starting temperature 1800 to 2000 K) at 14 to 48 K/ps, with its pressure corrected to DFT's, to 45% of their starting temperature, and then to 300 K in a few ps. VASP, in r²SCAN at one k-point, without spin, then relaxed each glass's atoms and volume at 0 K. So fast a quench leaves more disorder than a real glass has, and the composition may really crystallise or unmix.", "cell": "Number 1 of 6. One cell's values scatter about the glass's.", "atoms_in_the_cell": {"Mo": 72, "Ni": 28}, "structure": {"method": "A learned potential's quench, relaxed in r²SCAN by VASP.", "cubic_cell_side_angstrom": 11.297, "positions_angstrom": {"Mo": [[0.9, 0.08, 2.58], [8.42, 1.95, 10.84], [7.37, 0.05, 2.89], [0.78, 9.33, 5.16], [5.84, 4.09, 2.6], [0.53, 6.31, 6.24], [1.21, 0.44, 10.86], [4.32, 4.1, 5.1], [5.94, 4.98, 7.16], [5.81, 9.35, 8.82], [3.37, 1.29, 1.51], [2.26, 2.27, 3.86], [1.21, 6.59, 9.02], [3.03, 7.7, 10.79], [4.14, 3.33, 8.31], [6.54, 6.54, 2.12], [5.71, 10.15, 0.14], [11.04, 8.68, 7.8], [1.63, 5.04, 4.09], [4.33, 8.3, 1.89], [10.88, 2.56, 9.95], [6.01, 2.22, 6.47], [2.97, 10.21, 0.72], [10.28, 0.98, 1.17], [4.59, 5.86, 0.57], [5.25, 1.85, 3.75], [10.06, 10.9, 9.65], [9.59, 7.13, 1.48], [1.39, 3.86, 8.5], [10.08, 9.59, 3.25], [10.58, 5.41, 10.28], [10.89, 2.96, 3.43], [4.53, 7.11, 8.45], [11.16, 7.1, 3.58], [8.18, 2.45, 2.64], [7.42, 7.05, 8.74], [3.08, 2.17, 6.26], [7.16, 0.11, 9.61], [10.31, 9.58, 0.67], [2.8, 5.25, 6.9], [9.92, 10.94, 6.33], [2.23, 6.4, 1.89], [6.37, 2.65, 9.32], [5.47, 8.48, 4.15], [0.98, 2.74, 1.3], [2.61, 7.65, 4.43], [2.29, 8.19, 7.32], [9.71, 7.95, 5.83], [6.21, 1.52, 0.99], [7.32, 8.95, 1.95], [8.58, 9.38, 8.04], [6.64, 8.0, 6.5], [1.02, 9.22, 10.11], [4.77, 0.43, 7.73], [0.69, 0.8, 5.16], [7.98, 9.83, 4.88], [7.95, 6.37, 11.11], [3.04, 10.39, 3.85], [5.35, 11.06, 5.15], [3.3, 3.88, 2.08], [8.73, 1.49, 8.0], [4.69, 3.35, 11.16], [9.78, 4.82, 5.06], [10.35, 4.14, 7.57], [3.27, 10.04, 9.01], [8.41, 4.36, 9.37], [8.7, 5.0, 2.76], [1.37, 8.78, 2.11], [4.27, 0.86, 10.27], [8.23, 7.33, 3.97], [0.11, 1.54, 7.68], [9.71, 3.8, 0.71]], "Ni": [[5.03, 10.74, 2.47], [9.77, 0.69, 3.81], [4.44, 9.21, 6.6], [2.41, 1.28, 8.61], [4.26, 6.04, 3.38], [2.41, 2.73, 10.54], [4.44, 6.8, 5.86], [7.82, 1.23, 5.14], [1.07, 10.65, 7.8], [5.84, 7.7, 10.86], [7.12, 11.02, 6.97], [8.21, 10.95, 0.54], [7.92, 8.96, 10.57], [5.86, 5.23, 9.73], [8.09, 5.92, 6.37], [8.04, 3.58, 6.89], [6.32, 5.9, 4.67], [9.97, 7.88, 10.0], [3.36, 5.21, 9.69], [7.16, 3.64, 4.71], [2.81, 10.95, 6.26], [0.04, 5.18, 1.92], [9.88, 2.32, 5.71], [9.78, 6.48, 8.04], [0.53, 7.16, 0.27], [1.55, 4.89, 11.25], [7.13, 4.07, 0.45], [0.83, 3.45, 5.9]]}}, "density": {"method": "The volume that VASP's r²SCAN gave after the learned potential's quench.", "known_error": "Against 31 measured amorphous metals it was 3% high on average, and its root-mean-square error in a change was 9%.", "g_per_cm3": 9.85}, "resistivity": {"method": "Calculated by the Kubo–Greenwood formula, in r²SCAN without spin, by our plane-wave PAW DFT code, at 500 eV on a shifted 3×3×3 mesh. The formula's delta function is broadened to a half-width of 0.1 eV at 1/e of its height. The conductivity is averaged over the axes. The structure is VASP's relaxed one, with no thermal motion, so the temperature enters only by the Fermi function. Spin–orbit coupling, localisation beyond the cell, and a real sample's impurities, voids and surfaces are left out.", "known_error": "It narrowly missed our bar on 93 measured amorphous metals with under 40% of Mn, Fe and Co. It was about 10% low on average, and the root-mean-square error of the logarithm was 26% (32% among films), against 53% for one constant. By a split made afterwards, the 71 that are based on transition metals give 21% against 28%, with 83% of clearly different pairs in the right order, where our bar is 85%. All ten that measure over 300 µΩ cm came out at 0.4 to 0.7 of that. Only one of the 93 held nitrogen, and none was a boride or phosphide of an early transition metal.", "at_300_k_microohm_cm": 103.0, "at_other_broadenings_microohm_cm": {"0.05 eV": 108.0, "0.2 eV": 105.0, "0.4 eV": 105.0}, "notes_on_the_results": {"cautions": ["Among the checked alloys that were calculated at 100 to 200 µΩ cm, one constant did as well as this method (22%), so a small difference from another such alloy may not be real."]}}, "density_of_states": {"method": "Our sums over the same levels, in r²SCAN without spin, by our plane-wave PAW DFT code, each broadened by exp(−x²/s²) with s = 0.15 eV, and counting both spins.", "known_error": "It wasn't checked against measurements. A measured Sommerfeld coefficient is larger than the bare one, by the electrons' coupling to vibrations and spins.", "at_the_fermi_level_per_ev_and_atom": 0.88}, "run_times": ["r²SCAN ground state and Kubo–Greenwood sums in our DFT code (100 atoms): 325 s on 16 vCPUs (AMD EPYC)."]}